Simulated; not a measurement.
{"formula": "MgGaCrO4", "space_group": "P4_122", "property": "electric field gradients and quadrupole couplings", "method": {"name": "r²SCAN+U (U = 1 eV on Cr)", "program": "dft", "known_error": "In our tests on 74 crystals, none a known magnet or with a U, 83 quadrupole couplings lay typically 10% from the measured ones, but small ones can be far off, and in four salts with nearly degenerate d orbitals Fe's Mössbauer splittings were mostly 1.6 to 3 times too large."}, "notes": ["The gradients are for atoms at rest. Vzz is the tensor's principal value of largest size. A coupling is the size of eQVzz/h, for the isotope's tabulated quadrupole moment Q (Stone, IAEA, INDC(NDS)-0833, 2021). A site's number counts its element's sites in the structure's order.", "The gradients are those of the magnetic state, whose order, uneven filling of the orbitals or slight distortion can give a site a gradient or an asymmetry that the structure's symmetry forbids. Where it makes a site's atoms differ, the largest is given. An NQR line leaves out the hyperfine field of that order, which would split it.", "The remaining notes are on the crystal's structure and ground state.", "In our tests on oxides, the gap in r²SCAN with a U missed measured ones by 0.5 eV on average, and was about as often too wide as too narrow.", "r²SCAN+U can choose the wrong magnetic order, or give one to a crystal that really has none."], "caution": "Some of these results are doubtful; see the notes after them.", "structure": {"cell": {"a": 5.855, "c": 8.26}, "sites": [["Mg", "4a", 0, 0.2472, 0], ["Ga", "4c", 0.2501, 0.2501, 0.375], ["Cr", "4b", 0.5, 0.2489, 0], ["O", "8d", 0.0127, 0.2578, 0.7511], ["O", "8d", 0.2566, 0.4898, 0.9912]], "relaxed_in": "r²SCAN+U (U = 1 eV on Cr)", "starting_structure": "a calculated one from the Open Quantum Materials Database"}, "values": {"sites": {"Mg": {"Vzz_1e21_V_per_m2": -0.198, "asymmetry": 0.77, "isotope": "25Mg", "quadrupole_coupling_size_MHz": 0.954, "highest_NQR_line_MHz": 0.262}, "Ga": {"Vzz_1e21_V_per_m2": -2.2, "asymmetry": 0.86, "Vzz_axis": "at 35° to its shortest bond (to O)", "isotope": "69Ga", "quadrupole_coupling_size_MHz": 9.08, "highest_NQR_line_MHz": 5.07}, "Cr": {"Vzz_1e21_V_per_m2": 0.66, "asymmetry": 0.57, "isotope": "53Cr", "quadrupole_coupling_size_MHz": 2.4, "highest_NQR_line_MHz": 1.26}, "O1": {"Vzz_1e21_V_per_m2": 7.62, "asymmetry": 0.47, "isotope": "17O", "quadrupole_coupling_size_MHz": 4.72, "highest_NQR_line_MHz": 1.36}, "O2": {"Vzz_1e21_V_per_m2": 6.31, "asymmetry": 0.77, "isotope": "17O", "quadrupole_coupling_size_MHz": 3.9, "highest_NQR_line_MHz": 1.07}}}, "ground_state": {"method": "r²SCAN+U", "program": "dft", "energy_above_hull_meV_per_atom": 0, "magnetic_order": "antiferromagnetic"}, "notes_on_the_results": {"notes": ["By Löwdin's projections, Ga's p orbital along the axis of Vzz holds 0.44 electrons, and the two across it 0.43 each on average. These counts move charge from anions to cations, so they compare only between sites with like neighbours, and to about 0.03 electron. In our tests an imbalance of under 0.2 electron followed the gradient poorly.", "Where the asymmetry is near 1, Vzz's sign and axis say little."]}, "run_times": {"this_property": ["r²SCAN+U single point with electric field gradients (56 atoms, 96 k-points, spin-polarised): 69 s on 16 vCPUs (AMD EPYC).", "r²SCAN+U single point (56 atoms, 96 k-points, spin-polarised): 82 s on 16 vCPUs (AMD EPYC).", "Together these used 40 vCPU-minutes."]}}